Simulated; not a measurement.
{"formula": "Ca8Rh2Au", "space_group": "Cm", "property": "orbital make-up of the electronic states", "method": {"name": "r²SCAN, with Löwdin's projections of the states", "program": "our DFT code", "known_error": "In our tests on 61 crystals, our DFT code and VASP agreed within 0.05 eV on a centre and 1 point on a share nine times in ten, but another choice of orbitals often changes a share by 10 to 60% of itself, and typically moves a centre by 0.1 eV, or by 0.3 for an early metal's d and 0.7 for a metal's p."}, "notes": ["Our DFT code projects the states on free atoms' orbitals, made orthogonal by Löwdin's method, and our own script averages over energy, so counts and shares are approximate.", "A shell's centre is the mean energy of the middle 80% of its filled states, over all its element's atoms, and its marks are the means around their 10% and 90% points. Its count includes its share of the bonds, so a formally empty shell has one too.", "Energies are from the Fermi level, and states are counted down to −12 eV. A shell may have gaps between its marks, so its centre is a mean and needn't be a level. Weight in a distant band can pull a mark far out, and the centre too.", "Densities of states are of both spins, and are converged to about 5%, except beside narrow peaks and in dips. Those at the Fermi level are averaged over about 0.1 eV, so beside a steep edge they take in its tail.", "The rest of the states lies in shells that aren't named, such as most elements' outer s, or in no orbital, as between the atoms. Most metals' empty p shells aren't projected on, so their neighbours' counts and shares take in part of that weight.", "The empty d shell of Ca is projected on for the shares, and not for the counts.", "The d shell of Ca is wide enough to take in part of the neighbours' states, so its weight at the Fermi level can be too high.", "These states are calculated without spin–orbit coupling, which would split Au 5d."], "structure": {"cell": {"a": 8.756, "b": 12.921, "c": 6.109, "beta": 106.96}, "sites": [["Ca", "2a", 0, 0, 0], ["Ca", "2a", 0.262, 0, 0.5957], ["Ca", "4b", 0.1256, 0.2767, 0.7883], ["Ca", "4b", 0.3328, 0.3646, 0.3778], ["Ca", "4b", 0.4244, 0.1364, 0.1924], ["Rh", "4b", 0.1318, 0.1861, 0.297], ["Au", "2a", 0.6251, 0, 0.9678]], "relaxed_in": "r²SCAN", "starting_structure": "a calculated one from the Alexandria database"}, "values": {"filled_shells": {"Rh 4d": {"electrons_per_atom": 9.1, "centre_eV": -1.81, "lower_mark_eV": -2.1, "upper_mark_eV": -1.4}, "Au 5d": {"electrons_per_atom": 9.9, "centre_eV": -4.74, "lower_mark_eV": -4.9, "upper_mark_eV": -4.6}}, "states_at_the_fermi_level_per_eV_per_atom": 0.51, "mean_states_per_eV_per_atom_in_ranges_from_the_fermi_level": {"−1.5 to 0 eV": 0.52, "−0.3 to 0 eV": 0.64, "0 to 0.3 eV": 0.46, "0 to 1.5 eV": 0.79}, "shares_at_the_fermi_level_percent": {"Ca 3d": 55, "Rh 4d": 7, "Au 5d": 1, "the rest": 38}, "states_at_the_fermi_level_per_eV_per_atom_of_its_element": {"Ca 3d": 0.38, "Rh 4d": 0.19, "Au 5d": 0.035}}, "ground_state": {"method": "r²SCAN", "program": "our DFT code", "energy_above_hull_meV_per_atom": 62, "magnetic_order": "none"}, "notes_on_the_results": {"notes": ["Within 1.5 eV of the Fermi level the density of states, per eV and atom and averaged over about 0.1 eV, is highest (1.21) at +1.30 eV. Within 1.5 eV of the Fermi level it is lowest (0.41) at −0.60 eV."]}, "run_times": {"this_property": ["Our DFT code, r²SCAN single point with density of states, 2 runs (11 atoms, 150 k-points, 1,100-point k-mesh for the density of states): 92 to 93 s each on 16 vCPUs (AMD EPYC).", "Of these, the runs added for the analysis of the shells (methods run: r²SCAN) used 25 vCPU-minutes.", "Of these, the runs added for the analysis of the Fermi level (methods run: r²SCAN) used 25 vCPU-minutes.", "A calculation may also rest on runs that weren't added for it."]}}